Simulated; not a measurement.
{"formula": "Rb2CaCdSb2", "space_group": "Ibam", "property": "orbital make-up of the electronic states", "method": {"name": "r²SCAN+rVV10, with Löwdin's projections of the states", "program": "our DFT code", "known_error": "In our tests on 61 crystals, our DFT code and VASP agreed within 0.05 eV on a centre and 1 point on a share nine times in ten, but another choice of orbitals often changes a share by 10 to 60% of itself, and typically moves a centre by 0.1 eV, or by 0.3 for an early metal's d and 0.7 for a metal's p."}, "notes": ["Our DFT code projects the states on free atoms' orbitals, made orthogonal by Löwdin's method, and our own script averages over energy, so counts and shares are approximate.", "A shell's centre is the mean energy of the middle 80% of its filled states, over all its element's atoms, and its marks are the means around their 10% and 90% points. Its count includes its share of the bonds, so a formally empty shell has one too.", "In our tests against measurement (in arXiv:1505.05245 and arXiv:2007.11150), r²SCAN put the d states of Zn and Cd 1.6 to 3.2 eV too high.", "Energies are from the valence-band top, and states are counted down to −17 eV. A shell may have gaps between its marks, so its centre is a mean and needn't be a level. Weight in a distant band can pull a mark far out, and the centre too.", "The shares of the highest filled and the lowest empty state are means over any states that are degenerate with them. Those within 0.3 eV can differ, since a flatter band nearby can outweigh that state.", "The empty d shell of Ca is projected on for the shares, and not for the counts.", "The d shell of Ca is wide enough to take in part of the neighbours' states, so its weight in the filled states can be too high.", "These states are calculated without spin–orbit coupling, which would split Rb 4p and Sb 5p.", "The remaining notes are on the crystal's structure and ground state.", "The gap in r²SCAN+rVV10 is typically 20 to 30% too narrow, by our tests.", "With spin–orbit coupling a gap in r²SCAN+rVV10 is usually too narrow, so it needn't be nearer the real one than the gap without."], "caution": "Some of these results are doubtful; see the notes after them.", "structure": {"cell": {"a": 7.166, "b": 16.825, "c": 7.303}, "sites": [["Rb", "8j", 0.2361, 0.3231, 0], ["Ca", "4a", 0, 0, 0.25], ["Cd", "4b", 0.5, 0, 0.25], ["Sb", "8j", 0.2358, 0.5988, 0]], "relaxed_in": "r²SCAN+rVV10", "starting_structure": "a calculated one from the Alexandria database"}, "values": {"filled_shells": {"Rb 4p": {"electrons_per_atom": 6.0, "centre_eV": -11.75, "lower_mark_eV": -11.9, "upper_mark_eV": -11.7}, "Cd 4d": {"electrons_per_atom": 10.0, "centre_eV": -8.31, "lower_mark_eV": -8.8, "upper_mark_eV": -7.7}, "Sb 5s": {"electrons_per_atom": 1.8, "centre_eV": -8.02, "lower_mark_eV": -8.8, "upper_mark_eV": -6.2}, "Sb 5p": {"electrons_per_atom": 4.8, "centre_eV": -0.98, "lower_mark_eV": -2.7, "upper_mark_eV": -0.2}}, "shares_within_0.3_eV_of_the_valence_band_top_percent": {"Sb 5p": 83, "Ca 3d": 11, "Cd 4d": 1, "the rest": 5}, "shares_within_0.3_eV_of_the_conduction_band_bottom_percent": {"Ca 3d": 24, "Sb 5p": 16, "Sb 5s": 1, "the rest": 59}, "shares_of_the_highest_filled_state_percent": {"Sb 5p": 92, "Cd 4d": 1, "the rest": 6}, "shares_of_the_lowest_empty_state_percent": {"Ca 3d": 25, "Sb 5p": 13, "the rest": 62}}, "ground_state": {"method": "r²SCAN+rVV10", "program": "our DFT code", "energy_above_hull_meV_per_atom": 0, "magnetic_order": "none"}, "notes_on_the_results": {"notes": ["The highest energy at which Rb 4p holds most of the states is −11.60 eV, and the next band begins 2.70 eV above that.", "The rest of the states lies in shells that aren't named, such as most elements' outer s, or in no orbital, as between the atoms. At the conduction-band bottom it is so large that the named shells are a poor description. Most metals' empty p shells aren't projected on, so their neighbours' counts and shares take in part of that weight."]}, "run_times": {"this_property": ["Our DFT code, r²SCAN+rVV10 single point with density of states, 2 runs (12 atoms, 4×4×4 k-mesh, 9×9×9 k-mesh for the density of states): 29 to 70 s each on 16 vCPUs.", "Of these, the runs added for the analysis of the shells (methods run: r²SCAN+rVV10) used 19 vCPU-minutes.", "Of these, the runs added for the analysis of the band edges (methods run: r²SCAN+rVV10) used 7.7 vCPU-minutes.", "A calculation may also rest on runs that weren't added for it."]}}